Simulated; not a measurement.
{"formula": "CaMg4Au", "space_group": "Pmma", "property": "surface energy and work function", "of": {"face": "(1 0 0)", "terminations": ["Mg, with Mg at 0.56 Å and Mg at 1.12 Å beneath it as cut", "CaMgAu, with Mg at 1.64 Å beneath it as cut"]}, "method": {"name": "r²SCAN on a slab", "program": "dft", "known_error": "In our r²SCAN tests, work functions were 0.2 eV too low on average and up to 0.7 (37 faces of 16 crystals), and five elements' mean surface energies within 21% of measurement; compounds' are untested."}, "notes": ["The surface stress is rough: in our test on one face of a metal, it went from 0.8 to 1.9 N/m with the mesh and the thickness.", "The slab's two sides differ, so its energy and stress are their means, and any pair of numbers is in the order of the terminations.", "The slab is bare and stoichiometric. A learned potential (PET-OMat) chose its cut and starting positions, from which r²SCAN relaxed it, with its middle held. A reconstruction may have been missed, and no other thickness was tried.", "The values leave out spin–orbit coupling."], "structure": {"cell": {"a": 8.827, "b": 4.288, "c": 7.635}, "sites": [["Ca", "2e", 0.25, 0, 0.4021], ["Mg", "2a", 0, 0, 0], ["Mg", "2f", 0.25, 0.5, 0.0477], ["Mg", "4j", 0.0636, 0.5, 0.6984], ["Au", "2e", 0.25, 0, 0.7986]], "relaxed_in": "r²SCAN", "starting_structure": "a calculated one from the Alexandria database", "slab": {"atoms": 24, "thickness_A": 17.7, "surface_cell": {"a": 4.29, "b": 7.63, "gamma": 90.0}}}, "values": {"mean_surface_energy_J_per_m2": 0.89, "work_function_eV": [3.58, 3.39], "mean_tensile_surface_stress_averaged_over_directions_N_per_m": 0.4, "outer_atoms_move_out_from_slab_middle_A": [{"Mg": -0.21}, {"Ca": -0.14, "Mg": 0.16, "Au": -0.16}]}, "ground_state": {"method": "r²SCAN", "program": "dft", "energy_above_hull_meV_per_atom": 14, "magnetic_order": "none"}, "notes_on_the_results": {"notes": ["The cut breaks 15.3 Ca–Mg (3.52 to 3.78 Å), 15.3 Mg–Mg (3.10 to 3.38 Å) and 9.2 Mg–Au (2.69 to 2.81 Å) bonds per nm², for the two new faces together.", "Another cut of this face gives 0.86 J/m², as the mean of its two sides.", "Another cut of this face gives 0.86 J/m²."]}, "run_times": {"this_property": ["The learned potential PET-OMat, first guess at the structure, which DFT may not use (12 atoms): 8 s on 4 vCPUs (AMD EPYC).", "The learned potential PET-OMat, screening and relaxations of candidate slabs, 3 runs (at most 112 atoms): from 44 s (1 face) to 4.6 min (13 faces) on 16 vCPUs, summing to 6.1 min.", "r²SCAN relaxation in a fixed cell, 6 runs (cell with vacuum, 4 steps): from 22 s (24 atoms, 45 k-points) to 79 s (48 atoms, 18 k-points) on 16 vCPUs, summing to 3.7 min.", "r²SCAN single point, 11 runs: from 12 s (12 atoms, 819 k-points) to 73 s (48 atoms, 52 k-points, cell with vacuum) on 16 vCPUs, summing to 6.3 min.", "Together these used 4.3 vCPU-hours.", "These runs were for 6 cuts of its faces together."]}}